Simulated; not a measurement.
{"formula": "Sc4Pt5", "space_group": "P6_3/mcm", "property": "plasma frequency and Fermi velocity", "method": {"name": "r²SCAN", "program": "The DFT code and BoltzTraP2 26.3.1", "known_error": "In our tests on 28 metals, its plasma frequencies missed the measured ones by 13% in the median and were mostly too high, most of all in the magnets Fe and FeSn, at 1.7 and 2.6 times the measured."}, "notes": ["BoltzTraP2 interpolated the bands from 952 irreducible k-points. The sums over the Fermi surface are at 300 K, without spin–orbit coupling. The plasma frequency is Drude's, unscreened. All electrons are taken to have one mean free path λ, which isn't calculated. Correlations that make electrons heavier are left out."], "structure": {"cell": {"a": 7.999, "c": 5.683}, "sites": [["Sc", "2b", 0, 0, 0], ["Sc", "6g", 0.3673, 0, 0.25], ["Pt", "4d", "1/3", "2/3", 0], ["Pt", "6g", 0.7031, 0, 0.25]], "relaxed_in": "r²SCAN", "starting_structure": "a calculated one from the Alexandria database"}, "values": {"plasma_frequency_eV": 3.3, "rms_fermi_velocity_1e5_m_per_s": 3.99, "resistivity_times_mean_free_path_1e-16_ohm_m2": 19.4, "lowest_plasma_frequency_eV": 3.19, "highest_plasma_frequency_eV": 3.5, "resistivity_times_mean_free_path_along_best_axis_1e-16_ohm_m2": 18.5, "resistivity_times_mean_free_path_along_worst_axis_1e-16_ohm_m2": 19.9}, "ground_state": {"method": "r²SCAN", "program": "dft", "energy_above_hull_meV_per_atom": 91, "magnetic_order": "none"}, "notes_on_the_results": {"notes": ["The plasma frequency is 3.19 eV in the ab plane and 3.50 along c, with a root mean square of 3.30. On their own k-mesh, these sums have 0.46 states per eV and atom at the Fermi level.", "The resistivity times λ is 19.9 × 10⁻¹⁶ Ω m² in the ab plane and 18.5 along c, with a harmonic mean of 19.4."]}, "run_times": {"this_property": ["r²SCAN single point with band energies, 10 runs (18 atoms, 175 k-points): from 11 s (bands at 35 k-points) to 93 s (bands at 320 k-points) on 16 vCPUs (Intel Xeon), summing to 8.3 min.", "BoltzTraP2, band interpolation and Boltzmann transport, 5 runs (18 atoms, 8 bands): from 4 s (35 irreducible k-points) to 14 s (952 irreducible k-points) on 4 vCPUs (AMD EPYC), summing to 32 s.", "Together these used 2.2 vCPU-hours."]}}